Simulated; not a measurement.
{"formula": "BaCuGa3", "space_group": "Cmcm", "property": "Bader charges", "method": {"name": "r²SCAN, with Bader's analysis of the density", "program": "our DFT code", "known_error": "In our tests on over 100 crystals, our DFT code's and VASP's mean charges of an element differed by 0.01 e in the median, and by about 0.3 e at most, in perchlorates, where our DFT code's match a calculation with all the electrons."}, "notes": ["Sites are numbered by element in the order of the structure's list, and are given only where an element's atoms differ by 0.05 e or more.", "A Bader charge is not an oxidation state: in a salt it's usually smaller, and in an alloy it also counts how the atoms share the space.", "Our own script averages the atoms' charges, and gives any maximum of the density on a bond between two like atoms of a non-metal or metalloid to those atoms.", "Electrons between the atoms, as in an electride, count as an atom's unless the density has a maximum there."], "structure": {"cell": {"a": 6.392, "b": 10.752, "c": 6.179}, "sites": [["Ba", "4c", 0, 0.243, 0.25], ["Cu", "4c", 0, 0.8876, 0.25], ["Ga", "4c", 0, 0.6436, 0.25], ["Ga", "8e", 0.2577, 0, 0]], "relaxed_in": "r²SCAN", "starting_structure": "a calculated one from the Alexandria database"}, "values": {"mean_charges_e": {"Ba": 1.2, "Cu": -0.44, "Ga": -0.25}, "charges_of_unlike_sites_e": {"Ga1": -0.43, "Ga2": -0.17}, "mean_basin_volumes_Å3": {"Ba": 25.3, "Cu": 18.6, "Ga": 20.8}}, "ground_state": {"method": "r²SCAN", "program": "our DFT code", "energy_above_hull_meV_per_atom": 42, "magnetic_order": "none"}, "run_times": {"this_property": ["Our DFT code, r²SCAN single point with Bader charges (10 atoms, 448 k-points): 47 s on 4 vCPUs (AMD EPYC)."]}}